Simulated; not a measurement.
{"formula": "Yb2Pb", "space_group": "P6_3/mmc", "property": "electric field gradients and quadrupole couplings", "method": {"name": "r²SCAN", "program": "dft", "known_error": "In our tests on 74 crystals, 83 quadrupole couplings of various elements lay typically 10% from the measured ones, and within 25% four times in five, though small ones can be far off."}, "notes": ["The gradients are for atoms at rest. Vzz is the tensor's principal value of largest size. A site's number counts its element's sites in the structure's order.", "Spin–orbit coupling is left out, which can move the gradients at and beside Yb and Pb. In our tests it moved some heavy elements' by next to nothing, and Bi's in Bi₂Se₃ by over half.", "We haven't compared a gradient at Pb with measurement, so the known error doesn't cover it.", "The remaining notes are on the crystal's structure and ground state.", "r²SCAN binds trivalent Yb too weakly, by about 0.6 eV for each Yb atom beyond its usual error, and divalent YbCl₂ by 0.4, in our tests against measurement. It also puts Yb's filled 4f levels too high, which narrows the gap of a compound of divalent Yb or closes it."], "caution": "Some of these results are doubtful; see the notes after them.", "structure": {"cell": {"a": 5.387, "c": 6.945}, "sites": [["Yb", "2a", 0, 0, 0], ["Yb", "2c", "1/3", "2/3", 0.25], ["Pb", "2d", "1/3", "2/3", 0.75]], "relaxed_in": "r²SCAN", "starting_structure": "a calculated one from the Materials Project"}, "values": {"sites": {"Yb1": {"Vzz_1e21_V_per_m2": null}, "Yb2": {"Vzz_1e21_V_per_m2": null}, "Pb": {"Vzz_1e21_V_per_m2": 4.25, "asymmetry": 0.0, "Vzz_axis": "along c (towards a neighbouring Yb)"}}}, "ground_state": {"method": "r²SCAN", "program": "dft", "energy_above_hull_meV_per_atom": 0, "magnetic_order": "none"}, "notes_on_the_results": {"notes": ["In 10²¹ V/m², Vzz comes out as −3.26 (asymmetry 0.00) at Yb1 and +2.39 (asymmetry 0.00) at Yb2. That isn't given as a value, since the f shell may be partly filled, and this calculation can't be relied on for which of its orbitals are filled.", "By Löwdin's projections, Pb's p orbital along the axis of Vzz holds 0.97 electrons, and the two across it 1.01 each on average. These counts move charge from anions to cations, so they compare only between sites with like neighbours, and to about 0.03 electron. In our tests an imbalance of under 0.2 electron followed the gradient poorly.", "The remaining notes are on the crystal's structure and ground state.", "The crystal's relaxation began in space group Pnma with 12 atoms in the primitive cell, and ended within 0.03 Å of the higher symmetry of space group P6_3/mmc.", "Spin–orbit coupling takes the ground state's density of states at the Fermi level from 0.58 to 7.12 per eV per atom. So large a change may come from a sharp peak, and is then unreliable."]}, "run_times": {"this_property": ["r²SCAN single point with electric field gradients (6 atoms, 2,700 k-points): 22 s on 16 vCPUs (AMD EPYC).", "r²SCAN single point with electric field gradients (6 atoms, 1,296 k-points): 35 s on 4 vCPUs (AMD EPYC).", "r²SCAN single point (6 atoms, 567 k-points): 24 s on 4 vCPUs (AMD EPYC).", "Together these used 9.8 vCPU-minutes."]}}